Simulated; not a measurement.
{"formula": "TaTe3", "space_group": "P2_1/m", "property": "electric field gradients and quadrupole couplings", "method": {"name": "r²SCAN+rVV10", "program": "dft", "known_error": "In our tests on 74 crystals, 83 quadrupole couplings of various elements lay typically 10% from the measured ones, and within 25% four times in five, though small ones can be far off."}, "notes": ["The gradients are for atoms at rest. Vzz is the tensor's principal value of largest size. A coupling is the size of eQVzz/h, for the isotope's tabulated quadrupole moment Q (Stone, IAEA, INDC(NDS)-0833, 2021). A site's number counts its element's sites in the structure's order.", "Spin–orbit coupling is left out, which can move the gradients at and beside Ta and Te. In our tests it moved some heavy elements' by next to nothing, and Bi's in Bi₂Se₃ by over half."], "caution": "Some of these results are doubtful; see the notes after them.", "values": {"sites": {"Ta": {"Vzz_1e21_V_per_m2": 11.8, "asymmetry": 0.05, "Vzz_axis": "at 49° to its shortest bond (to Te)", "isotope": "181Ta", "quadrupole_coupling_size_MHz": 904, "highest_NQR_line_MHz": 194}, "Te1": {"Vzz_1e21_V_per_m2": 34.5, "asymmetry": 0.37}, "Te2": {"Vzz_1e21_V_per_m2": -6.24, "asymmetry": 0.27}, "Te3": {"Vzz_1e21_V_per_m2": 24.5, "asymmetry": 0.54}}}, "structure": {"cell": {"a": 6.263, "b": 3.667, "c": 10.104, "beta": 102.95}, "sites": [["Ta", "2e", 0.2432, 0.25, 0.1802], ["Te", "2e", 0.4477, 0.25, 0.6766], ["Te", "2e", 0.7802, 0.25, 0.0369], ["Te", "2e", 0.9321, 0.25, 0.6611]], "relaxed_in": "r²SCAN+rVV10", "starting_structure": "a calculated one from the Alexandria database"}, "ground_state": {"method": "r²SCAN+rVV10", "program": "dft", "energy_above_hull_meV_per_atom": 58, "magnetic_order": "none"}, "notes_on_the_results": {"notes": ["By Löwdin's projections, Ta's d orbitals hold 3.99 electrons, and dxy + dx²−y² − (dxz + dyz)/2 − dz² is +0.07, with z along the axis of Vzz. These counts move charge from anions to cations, so they compare only between sites with like neighbours, and to about 0.03 electron. A positive imbalance makes Vzz more positive, but uneven p orbitals, which aren't counted, often outweigh it.", "At Te1, Te2 and Te3, a coarser mesh of k-points may change the gradient by up to a quarter, or by 0.04 × 10²¹ V/m² where it is small.", "The remaining notes are on the crystal's structure and ground state.", "Another structure of this formula, one built by analogy with a form of TaSe₃, in space group P2_1/m too but with its atoms arranged differently, lies 56 meV per atom below the crystal."]}, "run_times": {"this_property": ["r²SCAN+rVV10 single point with electric field gradients, 2 runs (8 atoms): 15 s (800 k-points) and 30 s (1,694 k-points) on 16 vCPUs (AMD EPYC).", "r²SCAN+rVV10 single point (8 atoms, 392 k-points): 18 s on 16 vCPUs (AMD EPYC).", "Together these used 17 vCPU-minutes."]}}